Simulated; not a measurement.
{"formula": "K2Zn2SbAs", "space_group": "P-6m2", "property": "relaxed structure and formation energy", "method": {"name": "r²SCAN+rVV10", "program": "dft"}, "notes": ["A learned potential took the relaxation's first steps, and DFT finished it. No distortion of lower symmetry was looked for, except any that an order of spins or orbitals brings, so the crystal may be unstable against one.", "The hull is built from a list of measured and predicted phases of these elements, in the same method. Most of those were relaxed by a learned potential and then loosely by DFT, which in a few left the potential's cell as it was.", "A label such as Zn1 counts that element's sites, in the structure's order.", "The formation energy is relative to bcc K, hcp Zn, rhombohedral Sb and grey As.", "Our list of phases has no other structure of this formula, so none was compared."], "caution": "Some of these results are doubtful; see the notes after them.", "values": {"formation_energy_eV_per_atom": -0.518, "energy_above_hull_meV_per_atom": 28, "cohesive_energy_eV_per_atom": 2.36, "band_gap_eV": 0.06, "gap_is_direct": true, "least_direct_gap_eV": 0.06, "density_g_per_cm3": 3.99, "volume_Å3_per_atom": 28.16, "magnetic_order": "none", "formation_energy_with_spin_orbit_eV_per_atom": -0.518, "band_gap_with_spin_orbit_eV": 0.0, "states_at_fermi_level_with_spin_orbit_per_eV_per_atom": 0.003, "dimensions_of_bonding": 3, "is_polar": false, "nearest_neighbours_Å": {"Zn–As": 2.52, "Zn–Sb": 2.52, "K–Zn": 3.53}, "neighbours": {"K": "6 Zn (3 at 3.53 and 3 at 3.65 Å), 3 As at 3.53 Å, 3 Sb at 3.65 Å and 6 K at 4.37 Å", "Zn1": "3 As at 2.52 Å and 6 K at 3.53 Å [ZnAs₃ trigonal plane]", "Zn2": "3 Sb at 2.52 Å and 6 K at 3.65 Å", "Sb": "3 Zn at 2.52 Å and 6 K at 3.65 Å", "As": "3 Zn at 2.52 Å and 6 K at 3.53 Å [AsZn₃K₆ tricapped trigonal prism]"}, "lowest_mixture_of_other_formulas": [{"formula": "KZnAs", "space_group": "P6_3/mmc", "share_of_atoms": 0.5, "formation_energy_eV_per_atom": -0.592, "structure_is_from": "the Materials Project"}, {"formula": "KZnSb", "space_group": "P6_3/mmc", "share_of_atoms": 0.5, "formation_energy_eV_per_atom": -0.499, "structure_is_from": "the Materials Project"}], "energy_above_that_mixture_meV_per_atom": 28}, "structure": {"cell": {"a": 4.369, "c": 10.223}, "sites": [["K", "2g", 0, 0, 0.2417], ["Zn", "1c", "1/3", "2/3", 0], ["Zn", "1f", "2/3", "1/3", 0.5], ["Sb", "1d", "1/3", "2/3", 0.5], ["As", "1e", "2/3", "1/3", 0]], "relaxed_in": "r²SCAN+rVV10", "before_relaxation": {"source": "a calculated one from the Open Quantum Materials Database", "space_group": "P-6m2", "cell": {"a": 4.43, "c": 10.498}, "sites": [["K", "2g", 0, 0, 0.2439], ["Zn", "1c", "1/3", "2/3", 0], ["Zn", "1f", "2/3", "1/3", 0.5], ["Sb", "1d", "1/3", "2/3", 0.5], ["As", "1e", "2/3", "1/3", 0]]}}, "notes_on_the_results": {"notes": ["The values with spin–orbit coupling rest on a further run, with no atom moved. All the others leave it out. The states at the Fermi level that it has with the coupling are averaged over about 0.1 eV, and the mesh of k-points doesn't resolve so few.", "With a gap as narrow as this crystal's, r²SCAN+rVV10 can put the wrong valley lowest, as it does in Ge.", "Through its 3 As, Zn1 shares corners with 6 Zn (Zn–As–Zn 120°). That count leaves out K and Sb.", "No lower state came from starting with parallel spins.", "The band gap is direct, at Γ.", "With spin–orbit coupling any gap is at most 0.01 eV.", "In r²SCAN+rVV10, a gap as narrow as this crystal's is often half the real one, or less."], "on_the_method": {"known_error": "On compounds with a large volume per atom in our tests, it missed measured formation enthalpies by 0.06 eV per atom and volumes by 1.7% on average. Its competing phases and elements may have used any of our builds. Put on one zero, their energies agreed within 0.13 meV per atom in nine of ten, but about one magnetic run in fifty ended in another state."}}, "run_times": {"relaxation_and_ground_state": ["The learned potential PET-MAD, first guess at the structure, which DFT may not use (6 atoms): 14 s on 4 vCPUs (AMD EPYC).", "r²SCAN+rVV10 single point, 6 runs (6 atoms): from 12 s (81 k-points, spin-polarised) to 27 s (256 k-points, spin-polarised, light settings) on 4 vCPUs (Intel Xeon), summing to 1.7 min.", "r²SCAN+rVV10 relaxation (6 atoms, 324 k-points, 5 steps): 38 s on 4 vCPUs (Intel Xeon).", "r²SCAN+rVV10 single point with band energies (6 atoms, 324 k-points, bands at 128 k-points): 11 s on 16 vCPUs (Intel Xeon).", "r²SCAN+rVV10 single point with band energies (6 atoms, 324 k-points, bands at 3 k-points): 19 s on 4 vCPUs (Intel Xeon).", "r²SCAN+rVV10+SOC single point with band energies (6 atoms, 256 k-points, bands at 7 k-points): 15 s on 16 vCPUs (Intel Xeon).", "r²SCAN+rVV10+SOC single point with density of states (6 atoms, 147 k-points, 1,176-point k-mesh for the density of states): 58 s on 16 vCPUs (Intel Xeon).", "Together these used 34 vCPU-minutes."]}}